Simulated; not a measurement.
{"formula": "Tl4Dy3ErS8", "space_group": "R-3m", "property": "effective masses", "method": {"name": "r²SCAN+rVV10 without spin–orbit coupling or phonons, as the bare bands' conductivity masses, averaged over each edge's carriers at 300 K", "program": "Our DFT code and BoltzTraP2 26.3.1", "known_error": "We have no test with 4f electrons in the core, and in our tests against HSE06 with spin–orbit coupling, r²SCAN's mean masses were 8% off for the electrons of 12 semiconductors and 13% off for the holes of nine, which were mostly too light."}, "notes": ["A carrier's mass is the harmonic mean over directions.", "The distance to the next band is the least at one k-point, among the states within 0.1 eV of the edge.", "Spin–orbit coupling on its heavy atoms can change the masses markedly.", "Real 4f levels, which are left out, can lie within the gap, and then take the place of a band edge.", "The calculated cell is nearly 4 copies of a smaller one. That folds the bands, so the next band can be the same one, brought from another wavevector.", "The remaining notes are on the crystal's structure and ground state.", "Dy and Er are calculated as trivalent, with their 4f electrons held in the core, so those moments and levels are left out. Their PAW files are pslibrary's, regenerated with an added f projector that was set by agreement with VASP.", "The gap in r²SCAN+rVV10 is typically 20 to 30% too narrow, by our tests.", "With spin–orbit coupling a gap in r²SCAN+rVV10 is usually too narrow, so it needn't be nearer the real one than the gap without.", "The ground state's values with spin–orbit coupling are our DFT code's without it, plus the changes that VASP finds in r²SCAN, since our DFT code can't add it with our PAW files that hold 4f electrons in the core."], "caution": "The crystal's structure or ground state is in some doubt; see the notes after the results.", "structure": {"cell": {"a": 7.948, "c": 22.38}, "sites": [["Tl", "3a", 0, 0, 0], ["Tl", "9e", 0.5, 0, 0], ["Dy", "9d", 0.5, 0, 0.5], ["Er", "3b", 0, 0, 0.5], ["S", "6c", 0, 0, 0.2334], ["S", "18h", 0.1656, 0.8344, 0.5664]], "relaxed_in": "r²SCAN+rVV10", "starting_structure": "a calculated one from the Alexandria database"}, "values": {"electron_mass_mₑ": 0.98, "electron_masses_by_direction_mₑ": {"in the ab plane": 1.2, "along c": 0.7}, "electron_density_of_states_mass_mₑ": 1.8, "effective_density_of_conduction_states_at_300_K_per_cm3": 6.3e+19, "distance_to_the_next_conduction_band_eV": 0.0, "hole_mass_mₑ": 0.36, "hole_masses_by_direction_mₑ": {"in the ab plane": 0.61, "along c": 0.2}, "hole_density_of_states_mass_mₑ": 0.4, "effective_density_of_valence_states_at_300_K_per_cm3": 6.4e+18, "distance_to_the_next_valence_band_eV": 0.81}, "ground_state": {"method": "r²SCAN+rVV10", "program": "our DFT code", "energy_above_hull_meV_per_atom": 0, "magnetic_order_without_4f_moments": "none"}, "notes_on_the_results": {"notes": ["Two bands meet at the conduction bottom, to within 5 meV.", "The remaining notes are on the crystal's structure and ground state.", "The ground state's band edges weren't searched for again with spin–orbit coupling, so its gap with that may be too wide."]}, "run_times": {"this_property": ["Our DFT code, r²SCAN+rVV10 single point with band energies, 6 runs (16 atoms, 25 k-points): from 4 s (bands at 24 k-points) to 37 s (bands at 320 k-points) on 16 vCPUs, summing to 79 s.", "BoltzTraP2, band interpolation and Boltzmann transport (16 atoms, 7 bands, 257 irreducible k-points): 11 s on 4 vCPUs (Intel Xeon).", "Together these used 22 vCPU-minutes."]}}